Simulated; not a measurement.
{"formula": "Sc2HfCo3", "space_group": "P-3m1", "property": "Bader charges", "method": {"name": "r²SCAN, with Bader's analysis of the density", "program": "our DFT code", "known_error": "In our tests on over 100 crystals, our DFT code's and VASP's mean charges of an element differed by 0.01 e in the median, and by about 0.3 e at most, in perchlorates, where our DFT code's match a calculation with all the electrons."}, "notes": ["Sites are numbered by element in the order of the structure's list, and are given only where an element's atoms differ by 0.05 e or more.", "A Bader charge is not an oxidation state: in a salt it's usually smaller, and in an alloy it also counts how the atoms share the space.", "Our own script averages the atoms' charges, and gives any maximum of the density on a bond between two like atoms of a non-metal or metalloid to those atoms.", "Electrons between the atoms, as in an electride, count as an atom's unless the density has a maximum there.", "The values leave out spin–orbit coupling.", "The remaining notes are on the crystal's structure and ground state.", "r²SCAN puts the magnetic metals Cr, Fe and Co too low in energy beside many of their compounds, so one that has been made can seem unstable, most of all where that element is among its competing phases.", "r²SCAN can give a metal moments that are too large, or that the real one lacks, and can choose the wrong order."], "structure": {"cell": {"a": 4.446, "c": 10.9}, "sites": [["Sc", "1a", 0, 0, 0], ["Sc", "1b", 0, 0, 0.5], ["Sc", "2d", "1/3", "2/3", 0.1639], ["Hf", "2d", "1/3", "2/3", 0.6676], ["Co", "2c", 0, 0, 0.2536], ["Co", "2d", "1/3", "2/3", 0.4166], ["Co", "2d", "1/3", "2/3", 0.9131]], "relaxed_in": "r²SCAN", "starting_structure": "a calculated one from the Alexandria database"}, "values": {"mean_charges_e": {"Sc": 1.46, "Hf": 1.29, "Co": -1.4}, "charges_of_unlike_sites_e": {"Co1": -1.37, "Co2": -1.36, "Co3": -1.47}, "mean_basin_volumes_Å3": {"Sc": 10.5, "Hf": 14.6, "Co": 19.2}}, "ground_state": {"method": "r²SCAN", "program": "our DFT code", "energy_above_hull_meV_per_atom": 1, "magnetic_order": "ferromagnetic"}, "run_times": {"this_property": ["Our DFT code, r²SCAN single point with Bader charges (12 atoms, 605 k-points, spin-polarised): 70 s on 16 vCPUs (Intel Xeon)."]}}